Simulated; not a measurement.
{"formula": "ZnTiF6", "space_group": "R-3", "property": "point defect", "of": {"defect": "Co on Zn's site"}, "method": {"name": "r²SCAN supercell at one k-point, searched from several starting structures in PBEsol, corrected for its size, and set against HSE06's band edges", "program": "VASP 6.6.1, with our DFT code for the band edges and the permittivity, and pydefect 0.10.1 for the correction", "known_error": "Twenty-nine levels of Ti to Cu, nearly all in tetrahedral semiconductors, were 0.2 eV from measured ones on average, but both in gaps of over 3.5 eV were 0.8 too high; formation energies were 0.5 eV off for Schottky and Frenkel pairs, nearly all in halides, and a like calculation of neutral oxygen vacancies was 0.8 eV off."}, "notes": ["Charges from +3 to −1 were calculated, in a supercell of 64 atoms whose images lie 10.3 Å apart. There, at one mean-value k-point, away from Γ, VASP relaxed 24 defect structures with PBEsol, and then, with r²SCAN, the best at each charge that the defect held. A relaxation stops, often at its first step in the second functional, once it is predicted to gain under 4 meV more in the first or 8 meV in the second, and that gain is counted. One that runs out of steps may have up to 50 meV left. The size correction (after Kumagai and Oba) uses a static permittivity of 8.3 to 9.2 by axis.", "Only the nearest neighbours are listed, so longer bonds may be left out.", "The remaining notes are on the crystal's structure and ground state.", "The gap of a halide in r²SCAN is typically 25 to 35% too narrow, by our tests."], "caution": "Some of these results are doubtful; see the notes after them.", "structure": {"cell": {"a": 5.147, "c": 13.513}, "sites": [["Zn", "3a", 0, 0, 0], ["Ti", "3b", 0, 0, 0.5], ["F", "18f", 0.0135, 0.4004, 0.2468]], "relaxed_in": "r²SCAN", "starting_structure": "a calculated one from the Materials Project"}, "values": {"stable_charges": null, "transition_levels": null, "formation_energy_with_fermi_level_at_valence_band_top_eV": null, "formation_energy_with_fermi_level_in_mid_gap_eV": null}, "ground_state": {"method": "r²SCAN", "program": "our DFT code", "energy_above_hull_meV_per_atom": 0, "magnetic_order": "none"}, "notes_on_the_results": {"notes": ["The band edges are HSE06's, by our DFT code, 6.5 eV apart. Aligned by the mean electrostatic potential, HSE06's valence-band top lies 1.31 eV below r²SCAN's, and its conduction-band bottom 0.67 eV above r²SCAN's, whose gap is 4.56 eV with the supercell's settings. Unless it is said below, a deep level stays put while those edges move, so its depth changes by that edge's shift.", "The defect's levels aren't settled, since at a charge of +3 a run didn't finish or didn't settle.", "The study goes on without counting those runs of the defect, so none of the numbers below is settled. As the Fermi level rises through the gap, the defect's charge goes from +2 to +1, then 0, then −1. (+2/+1) lies 1.14 eV above the valence-band top and 5.41 eV below the conduction-band bottom. (+1/0) lies 3.04 eV above the valence-band top and 3.50 eV below the conduction-band bottom. (0/−1) lies 5.88 eV above the valence-band top and 0.66 eV below the conduction-band bottom.", "At a charge of +1, with four unpaired electrons and 83% of the atoms' spin on one Co, it has 6 F at 1.87 to 1.94 Å, where Zn had 6 F at 2.01 Å. At a charge of 0, with three unpaired electrons and 93% of the atoms' spin on one Co, it has 6 F at 2.01 Å, where Zn had 6 F at 2.01 Å. At a charge of +2, with five unpaired electrons and 70% of the atoms' spin on one Co, it has 6 F at 1.86 Å, where Zn had 6 F at 2.01 Å. At a charge of −1, with two unpaired electrons and 72% of the atoms' spin on one Co, it has 6 F at 2.01 Å, where Zn had 6 F at 2.01 Å.", "Formation energy, not settled: −0.08 eV with the Fermi level in mid-gap (−4.26 eV at the valence-band top and −0.75 eV at the conduction-band bottom), under the conditions of growth that favour the defect most, with chemical potentials, counted from the elements at 0 K, of 0.00 eV for Co and −1.05 eV for Zn, in equilibrium with solid CoTiF₆ (structure by analogy). Where the energy is below zero, the defect would form until it had moved the Fermi level.", "At a charge of +1 the defect can capture an electron from the conduction-band bottom, which frees 3.50 eV. Its luminescence isn't settled, since its levels aren't, so these numbers are only for information. The atoms then move, by 1.5 amu^½ Å in mass-weighted distance, and give 1.29 eV to phonons, so the emission peaks at 2.21 eV. Of that relaxation, 0.50 eV is the correction for the cell's size, mostly for the ions' polarisation beyond it. The motion and its forces are only those within the cell. By the forces that set off that motion, the phonons' mean energy is 63 meV, and so the Huang–Rhys factor is 20. That makes the band 0.67 eV wide at half its height in the cold, and 0.73 eV at 300 K. The two states' parabolas cross 0.95 eV up, which is the classical barrier to capture without light. Any error in HSE06's gap passes into these energies.", "At a charge of +3 at least one starting structure didn't settle, or rearranged the whole cell, and is left out. Where Co has a partly filled d or f shell, its levels are less sure, since r²SCAN misplaces such a shell. The spin isn't settled, since with one unpaired electron the charge of +2 lies only about 0.13 eV higher than with five.", "The remaining notes are on the crystal's structure and ground state.", "An estimate puts this formula's other structure higher. It rests on a stored DFT result in ABINIT's r²SCAN, shifted by a fit to the scale of our DFT code's r²SCAN. Only the shift depends on a structure that a learned potential relaxed."]}, "run_times": {"this_property": ["Our DFT code, r²SCAN single point (8 atoms, 98 k-points): 4 s on 4 vCPUs (AMD EPYC).", "Our DFT code, HSE06 single point (8 atoms, 4×4×4 k-mesh): 8 s on 16 vCPUs (AMD EPYC).", "Our DFT code, r²SCAN single point with band energies (8 atoms, 6×6×6 k-mesh, bands at 4 k-points): 6 s on 4 vCPUs (Intel Xeon).", "Our DFT code, r²SCAN DFPT Γ-point phonons, permittivity and Born charges with their ground state (8 atoms, 98 k-points, further k-points of its own for the field's response): 15 s on 16 vCPUs (AMD EPYC).", "pydefect, finite-size charge corrections, 27 runs: 2 to 3 s each on 4 vCPUs, summing to 56 s.", "Its runs, timed or not, include those on the perfect crystal, and any on an element, but not those behind its hull of competing phases."]}}